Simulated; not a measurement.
{"title": "the dangling bond of (*Si)₂(*SiF)Si• taking F from XeF₂, on Si(100)-(2×1), with one F on each dimer atom", "sort": "a dangling bond's halogenation", "process": "chemical etching, by neutral molecules or atoms in a vacuum, with no ions, light or solvent", "equation": "(*Si)₂(*SiF)Si• + XeF₂(g) → (*Si)₂(*SiF)SiF + XeF(g)", "notation": "A star marks an atom that is bound to the rest of the solid, a dot a dangling bond, and (g) one molecule or atom in the gas.", "surface": "Si(100)-(2×1), with one F on each dimer atom. On the reacting Si atom, F was taken off, which leaves a dangling bond.", "molecules": ["XeF₂, xenon difluoride"], "series": [{"series": "A dangling bond takes a halogen from a molecule (the surface: Si(100)-(2×1), with one F on each dimer atom; the site: 1; the atom's end groups: none; the atom's bonds to the solid: 3)", "what_changes": "the etchant", "here": "XeF₂"}, {"series": "A dangling bond takes a halogen from a molecule (the etchant: XeF₂; the atom's end groups: none; the atom's bonds to the solid: 3)", "what_changes": "the surface and its site", "here": "Si(100)-(2×1), with one F on each dimer atom; site 1; (*Si)₂(*SiF)Si"}], "method": {"slab": "The slab was cut from the bulk crystal, with 7 atomic layers and an H-capped back. The lowest 2 layers and their H are held. For this record DFT relaxed all but the 32 held atoms of the slab's 79 (Si₅₆H₁₆F₇), in a periodic cell of 10.87 by 10.87 Å at 90° (1.18 nm²) that is 27.5 Å high. The cell's sides and the held atoms' places were set beforehand, with our DFT code, another plane-wave PAW code.", "dft": "Plane-wave PAW DFT in VASP 6.6.1, with a cutoff of 500 eV, a 2×2 mesh of k-points shifted from Γ by 0.5 and 0.5 of a step, Gaussian smearing of 0.01 eV and a dipole correction. Each gas is one molecule in a box, at the same cutoff. The PAW datasets are VASP's F_GW_new, H_GW, Si and Xe_GW, whose projectors are applied in real space on slabs. Structures were converged on r²SCAN+rVV10's own forces, to 0.03 eV/Å unless a doubt says otherwise, by our optimiser, in which a learned potential only chooses the next point. Each energy is then a single point from a fresh start, with its total moment held at a whole number. Where a closed shell on a slab had orbitals that polarise easily, or a narrow gap, a start with opposed moments was tried too, and a triplet if that won, if the gap was narrow or, in r²SCAN+rVV10, if one atom had filled and empty levels close together. A molecule with a small gap was tried at other total moments. Other methods began from r²SCAN+rVV10's moments, and on a slab kept an open shell's total. The lowest state is given, and that search can miss a lower one. The values in HSE06-D3(BJ), rev-vdW-DF2 and RPBE are such single points on r²SCAN+rVV10's structures, and not those methods' own minima or saddles. RPBE has no dispersion term, so can put a state that dispersion binds, as it does a large adsorbed molecule, far too high. Short launches in RPBE start each run, seed its spins, and print the charges of r²SCAN+rVV10's orbitals, which they then hold still. Their energies and forces, of which VASP can warn, aren't used. HSE06's exact exchange is on VASP's coarser grid (PRECFOCK = Fast), which by an estimate puts about 1% of such cases off by 0.02 to 0.05 eV, or over 10% of a small value.", "search": "Paths were searched with the potential PET-MAD (PET-MAD-S 1.6, learned from r²SCAN without spin), with D3(BJ) added. From 1 choice of reacting atoms it relaxed 112 poses with the bonds half made, tried to climb from 17 of them to saddles, and drove the bonds from 10 other starts, and found 12 paths, repeats included. 3 of the lowest paths were then tried in DFT. The record gives one that runs downhill from the gas if there is one, and otherwise the lowest, preferring those without side reactions. A lower path, or another reaction altogether, may exist. Any barrier between the gas and the path's start wasn't searched for in DFT. Beside those counts, a second search from 36 new starts, with another learned potential, offered DFT no further path. The lowest product was also sought by a second search, from new starts.", "clusters": "A value “on a cluster” is the slab's in HSE06-D3(BJ), plus the named method's less HSE06-D3(BJ)'s on H9F2Si4Xe, which is cut from each structure around the reacting atoms, with H on its 9 cut bonds. A gas is its own cluster. Those runs are PySCF's, all-electron and scalar-relativistic (X2C), with density fitting and no counterpoise correction. The functionals are in x2c-TZVPPall with added diffuse functions, and the VV10 and rVV10 terms are evaluated on densities that were converged without them. CCSD(T) is on restricted Hartree–Fock orbitals in x2c-TZVPPall, with a frozen core, and without the empty natural orbitals that MP2 and HSE06 hardly fill. MP2 adds those orbitals and the step to x2c-QZVPPall with diffuse functions, without extrapolating. Whatever the cluster leaves out, such as most of a molecule's binding by dispersion, stays the hybrid's. As a test of the cut, the change from r²SCAN+rVV10 to HSE06-D3(BJ) in the reaction energy differs by 0.09 eV between cluster and slab, or 3% of that value. In six steps of deposition, ωB97M-V's values on a cluster lay a mean 0.07 eV (6%) from its values on the whole slab in our DFT code, mostly binding more, and 0.19 eV (25%) for one adsorption.", "zero_point_terms": "They are harmonic, from the vibrations of 7 atoms at and around the reacting bonds, with all the others held. DFT's are from central differences of 0.03 Å, which soften the turning of an X–H, so that a free H₂'s or HF's reads up to about 200i cm⁻¹. "}, "known_errors": ["For five abstractions of H from silanes and germane by H or Br atoms in the gas, whose measured activation energies are 0.03 to 0.22 eV, r²SCAN+rVV10 and HSE06-D3(BJ) gave no barrier, and CCSD(T) on r²SCAN+rVV10's paths was 67% too low, so all missed our mark. These checks, and any counts of repeated searches, are from calculations in our DFT code, another code. The quickest 26 of 28 steps that were searched afresh in both codes had the same sort of outcome, though in one a search found only a part of the path. Their r²SCAN+rVV10 barriers and other energies differed by a mean 0.018 eV (under 2%), and by at most 0.05 eV but for two reaction energies (0.13 and 0.28 eV), whose searches probably found different products. The other 2 weren't compared.", "In a random 44 steps with a whole barrier, a harder search from another seed moved that by a mean 0.04 eV (3%), and lowered no highest saddle by over 0.05 eV, but in two it found only a barrier 0.3 or 0.5 eV (5 or 48%) higher. Of eight with a partial or stray path, it lowered one by 1.05 eV (75% of those barriers' mean). Of 11 with no barrier, it gave a saddle in one. ", "Energies are electronic ones, extrapolated to no smearing, with no zero-point, thermal or entropy terms and no spin–orbit coupling. They hold for this slab and coverage, and the slab's size wasn't varied for this case."], "doubts": ["Semilocal DFT spreads an unpaired electron too widely, which usually lowers a radical's barriers, and can remove them."], "reacting_bonds": {"mechanism_searched": "The reacting Si atom takes F from the molecule, whose rest leaves as a radical.", "site_and_mechanism": "directly", "bonds_to_form": ["Si49–F81"], "bonds_to_break": ["F81–Xe80"]}, "outcome": "No barrier was found along this path. DFT followed it downhill to the reacted state. It starts 0.51 eV below the reactants apart, with the gas's nearest atom 2.7 Å from one of the surface's. That took a rough scan of the bonds' lengths out of a shallow minimum, which rose by no more than 0.01 eV. The gas can also stay whole, as the adsorbed complex, and the barrier from that is unknown. The step's largest rise is from the path's end to the products apart.", "values": [{"quantity": "barrier from the path's start to its end", "definition": "No saddle was found, in r²SCAN+rVV10. The other methods didn't test that.", "eV": {"r²SCAN+rVV10": 0.0}}, {"quantity": "largest rise", "definition": "Each method's own largest rise from one state to a later one, between the reactants and the products, among the states that it calculated. In r²SCAN+rVV10 it's from the path's end to the products apart.", "eV": {"r²SCAN+rVV10": 0.13, "CCSD(T) on a cluster": 0.12, "HSE06-D3(BJ)": 0.16, "rev-vdW-DF2": 0.11, "RPBE": 0.0, "ωB97M-V on a cluster": 0.14}, "agreement": "The slab's 3 methods with dispersion span 0.05 eV, or 38% of r²SCAN+rVV10's value.", "zero_point_term_to_add_eV": {"r²SCAN+rVV10": -0.01}}, {"quantity": "adsorption energy", "definition": "The energy of the adsorbed complex less that of the reactants apart. It's negative where the gas binds, before it reacts. Only places near the reacting sites were searched.", "eV": {"r²SCAN+rVV10": -0.59, "CCSD(T) on a cluster": -0.53, "HSE06-D3(BJ)": -0.55, "rev-vdW-DF2": -0.54, "RPBE": 0.04, "ωB97M-V on a cluster": -0.54}, "agreement": "The slab's 3 methods with dispersion agree on the sign, and span 0.05 eV, or 8% of r²SCAN+rVV10's value. RPBE, without dispersion, has the opposite sign to r²SCAN+rVV10.", "zero_point_term_to_add_eV": {"r²SCAN+rVV10": 0.01}}, {"quantity": "reaction energy", "definition": "The energy of the products apart less that of the reactants apart. It's negative where the step releases energy. The surface after was relaxed from this path's end, and may not be in its lowest form.", "eV": {"r²SCAN+rVV10": -3.17, "CCSD(T) on a cluster": -3.14, "HSE06-D3(BJ)": -3.17, "rev-vdW-DF2": -2.87, "RPBE": -2.88, "ωB97M-V on a cluster": -3.4}, "agreement": "The slab's 3 methods with dispersion agree on the sign, and span 0.30 eV, or 9% of r²SCAN+rVV10's value. RPBE, without dispersion, has the same sign as r²SCAN+rVV10.", "zero_point_term_to_add_eV": {"r²SCAN+rVV10": 0.0}}, {"quantity": "reaction energy before anything leaves", "definition": "The energy of the path's end less that of the reactants apart.", "eV": {"r²SCAN+rVV10": -3.3, "CCSD(T) on a cluster": -3.27, "HSE06-D3(BJ)": -3.34, "rev-vdW-DF2": -2.98, "RPBE": -2.79, "ωB97M-V on a cluster": -3.55}, "agreement": "The slab's 3 methods with dispersion agree on the sign, and span 0.36 eV, or 11% of r²SCAN+rVV10's value. RPBE, without dispersion, has the same sign as r²SCAN+rVV10.", "zero_point_term_to_add_eV": {"r²SCAN+rVV10": 0.0}}, {"quantity": "desorption energy of what leaves", "definition": "The energy of the products apart less that of the path's end. It includes the surface's relaxation afterwards, and no barrier to it was searched for.", "eV": {"r²SCAN+rVV10": 0.13, "CCSD(T) on a cluster": 0.12, "HSE06-D3(BJ)": 0.16, "rev-vdW-DF2": 0.11, "RPBE": -0.09, "ωB97M-V on a cluster": 0.14}, "agreement": "The slab's 3 methods with dispersion agree on the sign, and span 0.05 eV, or 38% of r²SCAN+rVV10's value. RPBE, without dispersion, has the opposite sign to r²SCAN+rVV10.", "zero_point_term_to_add_eV": {"r²SCAN+rVV10": -0.01}}], "notes": ["A separate search over sites and conformers found no product of this equation alone that lies more than 0.05 eV below this path's."], "states": {"about": "All of these are r²SCAN+rVV10's, unless a key names another method. An atom's number is its place in the cell, and a bonded neighbour is any atom within about 1.3 times the sum of the covalent radii, which at a saddle can be a mere contact. Energies count from the surface before the step, with any arriving gas far away. An atom's moment is that within its Voronoi cell. A slab's gap and edges are those of the whole thin slab at its k-points, surface states and underside included, so they aren't the material's own. Those points omit Γ, so they can overstate even the slab's gap, and serve only to compare states. Where a molecule has no bound empty level, its LUMO is a state of its box. The dipole is the whole cell's, and is positive where its positive end is on top. Bader's charges are left out where their basins were doubtful, and on a slab with covalent bonds between like atoms, where their signs can mislead. Hirshfeld's are on another scale, and are usually several times smaller. ", "in_order": [{"state": "the surface before the step", "is": "a minimum", "bonded_neighbours_Å": {"Si49": "Si41 2.34, Si48 2.34, Si52 2.40"}, "hirshfeld_charges_e": {"Si49": 0.04}, "moments_muB": {"cell": 1.0, "Si49": 0.66}, "gap_eV": {"r²SCAN+rVV10": 1.09, "HSE06-D3(BJ)": 1.44}, "band_edges_from_the_vacuum_eV": {"r²SCAN+rVV10": {"highest_filled": -6.46, "lowest_empty": -5.38}, "HSE06-D3(BJ)": {"highest_filled": -6.73, "lowest_empty": -5.29}}, "dipole_e_Å": -0.9}, {"state": "the arriving gas", "is": "a molecule of XeF₂", "lengths_Å": {"F81–Xe80": 2.0}, "bonded_neighbours_Å": {"Xe80": "F82 2.00, F81 2.00", "F81": "Xe80 2.00"}, "hirshfeld_charges_e": {"Xe80": 0.55, "F81": -0.28}, "homo_lumo_gap_eV": {"r²SCAN+rVV10": 4.63, "HSE06-D3(BJ)": 5.95}}, {"state": "the adsorbed complex", "is": "a minimum off the path, the lowest that was found with the gas whole, which may lie at another site", "energy_eV": -0.59, "lengths_Å": {"F81–Xe80": 2.05, "F81–Si45": 2.92, "F81–Si48": 2.96}, "bonded_neighbours_Å": {"Si45": "Si54 2.35, Si53 2.35, Si38 2.36, Si33 2.37", "Si48": "Si49 2.33, Si56 2.35, Si36 2.36, Si33 2.36", "Xe80": "F82 1.98, F81 2.05", "F81": "Xe80 2.05"}, "hirshfeld_charges_e": {"Si45": -0.01, "Si48": -0.01, "Xe80": 0.59, "F81": -0.23}, "moments_muB": {"cell": 1.0, "Si49": 0.65}, "gap_eV": {"r²SCAN+rVV10": 1.08, "HSE06-D3(BJ)": 1.44}, "dipole_e_Å": -0.79}, {"state": "the path's start", "is": "a minimum", "energy_eV": -0.51, "lengths_Å": {"Si49–F81": 2.88, "F81–Xe80": 2.05}}, {"state": "the path's end", "is": "a minimum", "energy_eV": -3.3, "lengths_Å": {"Si49–F81": 1.61, "F81–Xe80": 3.53}, "bonded_neighbours_Å": {"Si49": "F81 1.61, Si41 2.35, Si48 2.35, Si52 2.42", "Xe80": "F82 2.34", "F81": "Si49 1.61"}, "hirshfeld_charges_e": {"Si49": 0.18, "Xe80": 0.27, "F81": -0.19}, "moments_muB": {"cell": 1.0, "F82": 0.61, "Xe80": 0.36}, "gap_eV": {"r²SCAN+rVV10": 0.96, "HSE06-D3(BJ)": 1.83}, "dipole_e_Å": -1.34}, {"state": "the surface after the step", "is": "a minimum", "lengths_Å": {"Si49–F81": 1.6}, "bonded_neighbours_Å": {"Si49": "F81 1.60, Si41 2.35, Si48 2.35, Si52 2.42", "F81": "Si49 1.60"}, "hirshfeld_charges_e": {"Si49": 0.19, "F81": -0.18}, "gap_eV": {"r²SCAN+rVV10": 1.43, "HSE06-D3(BJ)": 1.88}, "band_edges_from_the_vacuum_eV": {"r²SCAN+rVV10": {"highest_filled": -6.77, "lowest_empty": -5.34}, "HSE06-D3(BJ)": {"highest_filled": -7.14, "lowest_empty": -5.26}}, "dipole_e_Å": -1.02}, {"state": "the leaving gas", "is": "a molecule of XeF", "bonded_neighbours_Å": {"Xe80": "F82 2.34"}, "hirshfeld_charges_e": {"Xe80": 0.25}, "moments_muB": {"molecule": 1.0, "F82": 0.61, "Xe80": 0.39}, "homo_lumo_gap_eV": {"r²SCAN+rVV10": 2.29, "HSE06-D3(BJ)": 3.51}}]}, "structures": {"about": "Positions in Å of the reacting groups and the atoms that hold them, with the vacuum along +z. The minima and saddles are r²SCAN+rVV10's. The slab is periodic in its plane, so two bonded atoms may be printed a cell apart.", "the path's start": "Si41 4.14 6.75 13.71; Si48 1.41 4.02 13.76; Si49 3.25 4.94 14.89; Si52 4.94 3.24 14.92; Xe80 2.92 2.36 18.71; F81 2.70 2.78 16.72; F82 3.12 1.98 20.65", "the path's end": "Si41 4.14 6.74 13.72; Si48 1.41 4.02 13.72; Si49 3.22 4.93 14.92; Si52 4.93 3.22 14.92; Xe80 2.79 2.80 18.89; F81 2.84 5.33 16.42; F82 1.48 1.58 20.41"}, "run_times": ["search for the step's paths with the learned potential PET-MAD and D3(BJ) (82 atoms): 1,806 s on 16 vCPUs (AMD EPYC).", "starts for a second search with the learned potential PET-MAD and D3(BJ) (82 atoms): 322 s on 8 vCPUs (AMD EPYC).", "searches for saddles and their ends with a learned potential, and not DFT (82 atoms): 24 s on one shared H100.", "search for the lowest product with the learned potential PET-MAD and D3(BJ) (82 atoms): 171 s on 16 vCPUs (AMD EPYC).", "first guesses at the step's saddles with the learned potential PET-MAD and D3(BJ) (82 atoms): 399 s on 16 vCPUs (AMD EPYC).", "relaxations with a learned potential, and not DFT (80 atoms): 10 s on one shared H100.", "checks of the proposed structures with the learned potential PET-MAD and D3(BJ) (82 atoms): 32 s on 8 vCPUs (AMD EPYC).", "single points of a molecule or a capped cluster in HSE06-D3(BJ), ωB97M-V, r²SCAN+rVV10, in a triple-zeta basis, in PySCF, 6 runs (2 to 16 atoms): 37 to 364 s each on 8 vCPUs (AMD EPYC, Intel Xeon).", "CCSD(T) of a molecule or a capped cluster in a triple-zeta basis, with MP2 in a quadruple-zeta one, in PySCF, 3 runs (13 to 16 atoms): 139 to 4,525 s each on 16 vCPUs (AMD EPYC, Intel Xeon).", "CCSD(T) of a molecule or a capped cluster in a triple-zeta basis, with MP2 in a quadruple-zeta one, in PySCF, 3 runs (2 to 14 atoms): 26 to 110 s each on 8 vCPUs (AMD EPYC, Intel Xeon)."]}